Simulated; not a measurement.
{"formula": "SrCa5S6", "space_group": "C2/m", "property": "lattice thermal conductivity", "of": {"temperature_K": 300}, "method": {"name": "the phonons' Boltzmann equation with three-phonon, four-phonon and isotope scattering, and wave-like tunnelling between branches, on forces from r²SCAN", "program": "The DFT code, phono3py 4.13 and FourPhonon 1.3, with our own scripts for the force constants", "known_error": "In our test of r²SCAN near 300 K on 44 crystals that are bonded in three dimensions, it lay typically 13% above single crystals' measured values and 50% above polycrystals', and one in ten was off by a factor of 2."}, "notes": ["Sr and Ca are ordered here on sites with like surroundings, over which a real sample may mix them at random. The conductivity is the ordered model's. Scattering by disorder is left out, so the disordered alloy's may be several times lower, above all where it mixes unlike masses.", "The conductivity is a mean over directions, for the perfect lattice as it is at 0 K, whether or not that survives to this temperature.", "The force constants were fitted to the forces in 118 randomly displaced supercells, with Born charges found by perturbation theory with r²SCAN.", "The strongest bonds set the cubic forces' share, which says little of a loosely held atom.", "The carriers' medians are weighted by the heat that each mode carries, and that of the free path needn't be the product of the other two. These medians follow whichever modes still carry the heat, so more scattering can raise them.", "Branches are counted from the lowest at each wavevector.", "The phonons' mesh has 810 wavevectors, and a listed mode's share of the heat is that of all its equivalent wavevectors together. The modes nearest Γ also stand for the longer waves that the mesh misses, so their shares, and those of the lowest frequencies, depend on the mesh.", "Tunnelling between branches is in the conductivity, and is left out of the shares of the heat and of the medians.", "This cell is nearly made up of copies of a smaller one, whose branches it folds together, so tunnelling's share isn't settled. In our test, on structures that a learned potential relaxed and with its forces, practically pure MgO, Si and AlN in cells of 16 to 64 atoms got 11 to 25% less conductivity than in their own cells, and up to 22% of it counted as tunnelling, against under 1%.", "An element's sites are numbered in the order in which the structure lists them.", "Wavevectors q are in the reciprocal axes of the conventional cell. After ≡ comes the shortest equivalent one.", "The remaining notes are on the crystal's structure and ground state.", "The gap in r²SCAN is typically 20 to 30% too narrow, by our tests."], "values": {"conductivity_W_per_m_K": 9.6, "conductivity_by_axis_W_per_m_K": {"a": 9.8, "b": 9.3, "c": 10}, "principal_conductivities_W_per_m_K": [9.3, 9.3, 10], "isotopically_pure_conductivity_W_per_m_K": 9.9, "conductivity_in_100_nm_grains_W_per_m_K": 5.8, "conductivity_by_axis_within_one_100_nm_grain_W_per_m_K": {"a": 6.0, "b": 5.4, "c": 6.2}, "frequency_below_which_heat_is_carried_in_100_nm_grains_cm-1": {"50%": 110, "90%": 201}, "percent_of_heat_by_the_lowest_three_branches_in_100_nm_grains": 50, "lattice_thermal_diffusivity_mm2_per_s": 6.0, "isochoric_heat_capacity_MJ_per_m3_K": 1.61, "heat_carriers": {"median_free_path_nm": 41, "median_speed_km_per_s": 3.3, "median_lifetime_ps": 12, "percent_of_heat_capacity_that_carries_half_the_heat": 1.7}, "frequency_below_which_heat_is_carried_cm-1": {"50%": 76, "90%": 182}, "percent_of_heat_by_frequency_cm-1": {"0 to 25": 11, "25 to 50": 22, "50 to 75": 17, "75 to 100": 15, "100 to 125": 6, "125 to 150": 9, "150 to 175": 9, "175 to 200": 6, "200 to 225": 2, "over 225": 4}, "percent_of_heat_by_branch": {"1": 36, "2": 15, "3": 15, "4": 2, "5": 1, "6": 3, "7 to 36": 28}, "modes_that_carry_the_most_heat": [{"branch": 1, "at": "q = (0, 1/5, 0)", "equivalent_wavevectors": 2, "frequency_cm-1": 19, "speed_km_per_s": 3.5, "lifetime_ps": 460, "percent_of_heat": 4.1}, {"branch": 2, "at": "q = (1/9, 0, −1/9)", "equivalent_wavevectors": 2, "frequency_cm-1": 22, "speed_km_per_s": 3.4, "lifetime_ps": 340, "percent_of_heat": 2.8}, {"branch": 1, "at": "q = (1/9, 0, −1/9)", "equivalent_wavevectors": 2, "frequency_cm-1": 22, "speed_km_per_s": 3.4, "lifetime_ps": 330, "percent_of_heat": 2.7}, {"branch": 1, "at": "q = (0, 1/5, 1/9)", "equivalent_wavevectors": 4, "frequency_cm-1": 27, "speed_km_per_s": 3.5, "lifetime_ps": 160, "percent_of_heat": 2.4}, {"branch": 1, "at": "q = (1/9, 1/5, 0)", "equivalent_wavevectors": 4, "frequency_cm-1": 27, "speed_km_per_s": 3.5, "lifetime_ps": 160, "percent_of_heat": 2.4}, {"branch": 3, "at": "q = (0, 0, 1/9)", "equivalent_wavevectors": 2, "frequency_cm-1": 34, "speed_km_per_s": 6.1, "lifetime_ps": 80, "percent_of_heat": 2.0}, {"branch": 3, "at": "q = (1/9, 0, 0)", "equivalent_wavevectors": 2, "frequency_cm-1": 34, "speed_km_per_s": 6.1, "lifetime_ps": 73, "percent_of_heat": 1.9}, {"branch": 1, "at": "q = (1/9, 1/5, 1/9)", "equivalent_wavevectors": 4, "frequency_cm-1": 37, "speed_km_per_s": 3.3, "lifetime_ps": 140, "percent_of_heat": 1.5}], "heat_capacity_weighted_anharmonic_linewidth_percent_of_frequency": 0.78, "cubic_forces_at_classical_thermal_displacements_percent_of_harmonic": 17, "four_phonon_percent_of_heat_carrying_phonons_scattering": 11, "tunnelling_percent_of_conductivity": null}, "structure": {"cell": {"a": 7.053, "b": 12.215, "c": 7.05, "beta": 109.49}, "sites": [["Sr", "2a", 0, 0, 0], ["Ca", "2d", 0, 0.5, 0.5], ["Ca", "4g", 0, 0.3331, 0], ["Ca", "4h", 0, 0.1664, 0.5], ["S", "4i", 0.2561, 0, 0.7447], ["S", "8j", 0.2446, 0.3294, 0.746]], "relaxed_in": "r²SCAN", "starting_structure": "a calculated one from the Alexandria database"}, "ground_state": {"method": "r²SCAN", "program": "dft", "energy_above_hull_meV_per_atom": 10, "magnetic_order": "none"}, "notes_on_the_results": {"notes": ["The direction of the lowest principal value lies 25° from the normal to b and c.", "The conductivity would be 17% higher without four-phonon scattering, and 1% lower in the relaxation-time approximation.", "Our own correction for the longest sound waves, which phono3py's mesh samples poorly, gives 10% of the conductivity.", "The grains' walls are taken to scatter every phonon. The conductivity in grains includes 0.33 W/(m K) of tunnelling, which was calculated again with the walls' scattering added to the modes' widths. The values by axis within one grain include tunnelling.", "Tunnelling isn't calculated again for the mean values without four-phonon scattering and with one isotope of each element, but is held at 0.33 W/(m K).", "By the fitted force constants, the lowest optical mode at Γ is 125 cm⁻¹, with 64% of its kinetic energy on Sr, 21% on Ca (17% on Ca2) and 15% on S; and the lowest mode of the waves that double the cell, at the zone-boundary point q = (1, 0, 0) ≡ (0, 1, 0), is 84 cm⁻¹, with 49% of its kinetic energy on Sr, 26% on S (19% on S1) and 25% on Ca (11% on Ca1). A mode can be low because its atoms are heavy, so these shares needn't show which atom is held most loosely.", "A separate calculation of its harmonic spectrum, by frozen waves, found no imaginary mode at its own wavevectors."]}, "run_times": {"this_property": ["Drawing of randomly displaced supercells: 1 s on 4 vCPUs (AMD EPYC).", "r²SCAN single point, 110 runs: from 7 s (48 atoms, 6 k-points) to 27 s (60 atoms, 16 k-points) on 16 vCPUs, summing to 22 min.", "r²SCAN single point, 12 runs (36 atoms, 2×2×2 k-mesh): 19 to 24 s each on 4 vCPUs (AMD EPYC), summing to 4.6 min.", "r²SCAN DFPT permittivity and Born charges with their ground state (12 atoms, 36 k-points, further k-points of its own for the field's response): 18 s on 16 vCPUs (AMD EPYC).", "phono3py and FourPhonon, phonon Boltzmann transport with three-phonon scattering and randomly sampled four-phonon processes, after a fit of force constants to given forces (12 atoms, 810 three-phonon q-points): 7.5 min on 16 vCPUs (AMD EPYC).", "Together these used 8.3 vCPU-hours."]}}